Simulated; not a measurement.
{"formula": "AuSeO3", "space_group": "P-1", "property": "lattice thermal conductivity", "of": {"temperature_K": 300}, "method": {"name": "the phonons' Boltzmann equation with three-phonon, four-phonon and isotope scattering, and wave-like tunnelling between branches, on forces from r²SCAN+rVV10", "program": "The DFT code, phono3py 4.13 and FourPhonon 1.3, with our own scripts for the force constants", "known_error": "In our test of r²SCAN+rVV10 near 300 K on 14 crystals of layers or chains, and none of molecules, it was typically a factor of 1.4 from the measured value, and mostly too high."}, "notes": ["The crystal is taken as perfectly ordered, and any mixing of its elements on one kind of site, as in a solid solution, would usually lower the conductivity, and greatly if their masses differ widely.", "The conductivity is a mean over directions, for the perfect lattice as it is at 0 K, whether or not that survives to this temperature.", "The force constants were fitted to the forces in 142 randomly displaced supercells, with Born charges found by perturbation theory with r²SCAN.", "Across weak bonds the value is the least sure: in three layered crystals, other random supercells moved it by 11 to 24%, and the ratio of the best direction to the worst by up to 37%.", "The strongest bonds set the cubic forces' share, which says little of a loosely held atom.", "The carriers' medians are weighted by the heat that each mode carries, and that of the free path needn't be the product of the other two. These medians follow whichever modes still carry the heat, so more scattering can raise them.", "The carriers' speed along a direction is only its part that way, and the figures that name no direction are of the mean.", "Branches are counted from the lowest at each wavevector.", "The phonons' mesh has 1,001 wavevectors, and a listed mode's share of the heat is that of all its equivalent wavevectors together. The modes nearest Γ also stand for the longer waves that the mesh misses, so their shares, and those of the lowest frequencies, depend on the mesh.", "Tunnelling between branches is in the conductivity, and is left out of the shares of the heat and of the medians.", "An element's sites are numbered in the order in which the structure lists them.", "Wavevectors q are in the reciprocal axes of the conventional cell.", "The values leave out spin–orbit coupling.", "The remaining notes are on the crystal's structure and ground state.", "In our tests on compounds of Rh, Ir, Pd, Pt or Au with oxygen or a halogen, the gap in r²SCAN+rVV10 was typically 30 to 50% narrower than HSE06's, which may itself be too wide.", "With spin–orbit coupling a gap in r²SCAN+rVV10 is usually too narrow, so it needn't be nearer the real one than the gap without."], "caution": "The crystal's structure or ground state is in some doubt; see the notes after the results.", "values": {"conductivity_W_per_m_K": 3.4, "conductivity_by_axis_W_per_m_K": {"a": 4.9, "b": 1.6, "c": 3.3}, "principal_conductivities_W_per_m_K": [1.5, 3.4, 5.2], "isotopically_pure_conductivity_W_per_m_K": 3.4, "conductivity_in_100_nm_grains_W_per_m_K": 2.7, "conductivity_by_axis_within_one_100_nm_grain_W_per_m_K": {"a": 3.8, "b": 1.3, "c": 2.7}, "frequency_below_which_heat_is_carried_in_100_nm_grains_cm-1": {"50%": 53, "90%": 200}, "percent_of_heat_by_the_lowest_three_branches_in_100_nm_grains": 52, "lattice_thermal_diffusivity_mm2_per_s": 1.6, "isochoric_heat_capacity_MJ_per_m3_K": 2.08, "heat_carriers": {"median_free_path_nm": 12, "median_speed_km_per_s": 1.7, "median_lifetime_ps": 7.8, "percent_of_heat_capacity_that_carries_half_the_heat": 3.9}, "heat_carriers_along_the_best_direction": {"median_speed_km_per_s": 1.4, "median_lifetime_ps": 7.7, "percent_of_heat_capacity_that_carries_half_the_heat": 2.7}, "heat_carriers_along_the_worst_direction": {"median_speed_km_per_s": 0.86, "median_lifetime_ps": 8.7, "percent_of_heat_capacity_that_carries_half_the_heat": 1.8}, "frequency_below_which_heat_is_carried_cm-1": {"50%": 43, "90%": 175}, "percent_of_heat_by_frequency_cm-1": {"0 to 50": 56, "50 to 100": 23, "100 to 150": 8, "150 to 200": 5, "200 to 250": 3, "250 to 300": 1, "over 300": 4}, "percent_of_heat_by_branch": {"1": 15, "2": 26, "3": 19, "4": 6, "5": 6, "6": 7, "7 to 30": 22}, "modes_that_carry_the_most_heat": [{"branch": 3, "at": "q = (1/13, 0, 0)", "equivalent_wavevectors": 2, "frequency_cm-1": 20, "speed_km_per_s": 3.5, "lifetime_ps": 81, "percent_of_heat": 2.9}, {"branch": 2, "at": "q = (0, 0, 1/7)", "equivalent_wavevectors": 2, "frequency_cm-1": 14, "speed_km_per_s": 3.0, "lifetime_ps": 73, "percent_of_heat": 2.3}, {"branch": 2, "at": "q = (1/13, 0, 0)", "equivalent_wavevectors": 2, "frequency_cm-1": 10, "speed_km_per_s": 2.5, "lifetime_ps": 95, "percent_of_heat": 1.7}, {"branch": 2, "at": "q = (1/13, 0, 1/7)", "equivalent_wavevectors": 2, "frequency_cm-1": 12, "speed_km_per_s": 2.1, "lifetime_ps": 88, "percent_of_heat": 1.1}, {"branch": 3, "at": "q = (0, 0, 1/7)", "equivalent_wavevectors": 2, "frequency_cm-1": 16, "speed_km_per_s": 3.0, "lifetime_ps": 33, "percent_of_heat": 1.0}, {"branch": 2, "at": "q = (0, 1/11, 0)", "equivalent_wavevectors": 2, "frequency_cm-1": 11, "speed_km_per_s": 1.7, "lifetime_ps": 77, "percent_of_heat": 0.7}, {"branch": 3, "at": "q = (1/13, 0, −1/7)", "equivalent_wavevectors": 2, "frequency_cm-1": 32, "speed_km_per_s": 3.4, "lifetime_ps": 25, "percent_of_heat": 0.7}, {"branch": 3, "at": "q = (1/13, 0, 1/7)", "equivalent_wavevectors": 2, "frequency_cm-1": 26, "speed_km_per_s": 3.2, "lifetime_ps": 23, "percent_of_heat": 0.7}], "heat_capacity_weighted_anharmonic_linewidth_percent_of_frequency": 2.1, "cubic_forces_at_classical_thermal_displacements_percent_of_harmonic": 16, "four_phonon_percent_of_heat_carrying_phonons_scattering": 13, "tunnelling_percent_of_conductivity": 5}, "structure": {"cell": {"a": 4.481, "b": 4.754, "c": 7.35, "alpha": 80.81, "beta": 79.92, "gamma": 87.64}, "sites": [["Au", "1a", 0, 0, 0], ["Au", "1b", 0, 0, 0.5], ["Se", "2i", 0.4573, 0.6063, 0.2477], ["O", "2i", 0.1781, 0.6284, 0.1081], ["O", "2i", 0.265, 0.663, 0.4571], ["O", "2i", 0.3893, 0.0554, 0.8208]], "relaxed_in": "r²SCAN+rVV10", "starting_structure": "a calculated one from the Alexandria database"}, "ground_state": {"method": "r²SCAN+rVV10", "program": "dft", "energy_above_hull_meV_per_atom": 33, "magnetic_order": "none"}, "notes_on_the_results": {"notes": ["The direction of the lowest principal value lies 11° from b.", "The conductivity would be 17% higher without four-phonon scattering, and 2% lower in the relaxation-time approximation.", "Our own correction for the longest sound waves, which phono3py's mesh samples poorly, gives 8% of the conductivity.", "The grains' walls are taken to scatter every phonon. The conductivity in grains includes 0.17 W/(m K) of tunnelling, which was calculated again with the walls' scattering added to the modes' widths. The values by axis within one grain include tunnelling.", "Tunnelling isn't calculated again for the mean values without four-phonon scattering and with one isotope of each element, but is held at 0.17 W/(m K).", "By the fitted force constants, the lowest optical mode at Γ is 45 cm⁻¹, with 77% of its kinetic energy on Au (53% on Au2 and 25% on Au1), 13% on Se and 10% on O; and the lowest mode of the waves that double the cell, at q = (1/2, 0, 0), is 22 cm⁻¹, with 82% of its kinetic energy on Au (66% on Au2 and 16% on Au1) and 15% on O (11% on O2). Under 40 cm⁻¹ the fit can be off by tens of cm⁻¹, and can hide a weak instability. A mode can be low because its atoms are heavy, so these shares needn't show which atom is held most loosely.", "A separate calculation of its harmonic spectrum, by frozen waves, found no imaginary mode at its own wavevectors.", "The remaining notes are on the crystal's structure and ground state.", "The crystal's relaxation moved far from the starting structure.", "Learned potentials relaxed some other structures of this formula and put them higher, and DFT didn't calculate them, so one may still be lower."]}, "run_times": {"this_property": ["Drawing of randomly displaced supercells: 3 s on 4 vCPUs (AMD EPYC).", "r²SCAN+rVV10 single point, 136 runs: from 6 s (40 atoms, 2×2×2 k-mesh) to 29 s (50 atoms, 3×3×3 k-mesh) on 16 vCPUs, summing to 25 min.", "r²SCAN+rVV10 single point, 10 runs (30 atoms, 12 k-points): 23 to 24 s each on 4 vCPUs (AMD EPYC), summing to 3.9 min.", "r²SCAN DFPT permittivity and Born charges with their ground state (10 atoms, 168 k-points, further k-points of its own for the field's response): 26 s on 16 vCPUs (AMD EPYC).", "phono3py and FourPhonon, phonon Boltzmann transport with three-phonon scattering and randomly sampled four-phonon processes, after a fit of force constants to given forces (10 atoms, 1,001 three-phonon q-points): 7.4 min on 16 vCPUs (AMD EPYC).", "Together these used 8.9 vCPU-hours."]}}